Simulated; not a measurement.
{"title": "Infrared bands before and after a step. H* + H* → H₂(g), at neighbouring atoms of two dimers in one row (Si–H and Sn–H) on H-covered Si(001)-2×1", "sort": "recombinative desorption", "process": "epitaxy on Si from the vapour, or its doping, pretreatment or contamination", "equation": "H* + H* → H₂(g)", "surface": "H-covered Si(001)-2×1: rows of dimers, eight to a cell. Each dangling bond bears H. The site is neighbouring atoms of two dimers in one row (Si and Sn), which each bear H. In the equation, * marks a group on the surface.", "series": [{"series": "recombinative desorption, as the site's atoms change (reaction: H* + H* → H₂(g); crystal: Si; face: (001)-2×1; cover of the other sites: H; site: neighbouring atoms of two dimers in one row)", "what_changes": "the site's atoms", "here": "at neighbouring atoms of two dimers in one row (Si–H and Sn–H)"}, {"series": "recombinative desorption, as the site changes (reaction: H* + H* → H₂(g); crystal: Si; face: (001)-2×1; cover of the other sites: H; site's atoms: Si and Sn)", "what_changes": "the site", "here": "at neighbouring atoms of two dimers in one row (Si–H and Sn–H)"}, {"series": "recombinative desorption, as the cover of the other sites changes (reaction: H* + H* → H₂(g); crystal: Si; face: (001)-2×1; at neighbouring atoms of two dimers in one row (Si–H and Sn–H))", "what_changes": "the cover of the other sites", "here": "H"}, {"series": "recombinative desorption, as the reaction changes (crystal: Si; face: (001)-2×1; cover of the other sites: H; site: neighbouring atoms of two dimers in one row; site's atoms: Si and Sn)", "what_changes": "the reaction", "here": "H* + H* → H₂(g), at neighbouring atoms of two dimers in one row (Si–H and Sn–H)"}], "method": {"structures": "The slab has 7 atomic layers, and was built at the bulk's r²SCAN+rVV10 lattice constants. Its lowest two layers are held, as is the underside's ending of H. The top's reconstruction and cover were chosen, and weren't tested against others. A learned potential (or in a few steps a rule) proposed the step's product, and r²SCAN+rVV10 in our DFT code relaxed it and the surface before the step. Lower forms may exist. The periodic cell is 15.37 by 15.37 Å at 90°, with about 10 Å of vacuum along z. For this record each method relaxed all but the 64 held atoms again, in that same cell, by our quasi-Newton optimiser on VASP's forces, to 0.015 eV/Å unless a doubt says otherwise.", "dft": "Plane-wave PAW DFT in VASP 6.6.1, with a cutoff of 520 eV, the single k-point (0.25, 0.25), Gaussian smearing of 0.02 eV, a dipole correction, and no spin unless a note says so. A value is r²SCAN+rVV10's unless it names another method.", "vibrations": "Each method's force constants are from central differences of its forces, at ±0.03 Å, or ±0.015 Å for an H on C, N, O, F or another H. Only the atoms whose positions are listed move: the added and the reacting groups, some other groups whose bond to H the step stretches, shortens or turns, and some of the atoms that hold them. The others are held in place, and atoms that a translation of the slab relates share their constants.", "bands": "A band gathers nearby modes with one assignment, and gives their summed intensity and their mean wavenumber, weighted by the intensities of r²SCAN+rVV10's modes. Another method's modes, and those with every moving H replaced by D, are matched by overlap, and left out where that is poor. Modes under 300 cm⁻¹ aren't given, nor the slab's own, nor most that are dark because like groups move out of phase. A band's coupling is the kinetic energy that the held neighbours would have as free masses, as a share of its own. It's stated from 4%, where the band is less sure, and the band is left out from 8%, or from 30% for a ligand's own motion. Some that are given still lie among the slab's own phonons, and would mix with them.", "assignments": "Our code makes the assignments, by each bond's share of the potential energy and the bends' kinetic energies. Shares are rough for bends, and for bonds in a ring or a bridge, so a name with a share under half is unsure too. “On” lists a group's bonded neighbours, and a dash says nothing of a bond's order. A force constant is the Cartesian one between the bond's two atoms, along the bond, and not a valence one.", "intensities": "An intensity is the usual double-harmonic one, per mole of cells, for only the named directions of the field. The normal one is from the slope of the whole cell's dipole, so it includes the slab's screening, and is that for a field in the vacuum. That slope is found from the forces in fields of ±0.1 V/Å. The in-plane one sums both directions, from PBEsol's Born charges by perturbation theory, with no dipole correction. These are rough on so few k-points, and what their sum misses zero by is taken off the slab's own heavy atoms. ", "anharmonicity": "“With anharmonicity” is an estimate for stretches of H, which takes each bond as a Morse oscillator whose exponent is from DFT's forces at ±0.06 Å, with one exponent for all of a carbon's H. It's rough for hydrogen-bonded groups."}, "known_errors": ["Against 31 measured bands of groups on semiconductors, r²SCAN+rVV10's wavenumbers (with anharmonicity for stretches of H, and otherwise harmonic) are a median 0.6% off, or 12 cm⁻¹, with 12 too high. 30 are within 6%, and the worst is 7% off. Of 23 differences of 20 cm⁻¹ or more between like bands, 23 have the right sign, and their median error is 30%. That passed our marks, which were a median of 2.5%, nine in ten within 6%, four signs in five, and differences to 50%.", "Intensities weren't checked on surfaces. In 21 measured bands of 8 small gases, r²SCAN+rVV10's are a median 18% off, and lie between 0.7 and 1.6 times the measured ones, which are themselves unsure by 10 to 20%.", "On 10 structures, letting one more shell of atoms move moved the bands above 1200 cm⁻¹ by a median of under 0.1% (at most 0.9%), and moved or split the lower ones by a median 0.7% (at most 7.4%). The former's intensities of over 10 km/mol changed by a median of under 1% (at most 87%).", "On 10 structures, a cutoff of 800 eV with finer grids (or on a metal a finer k-mesh and semicore shells) moved the bands above 1200 cm⁻¹ by a median 0.4% (at most 0.9%), and moved or split the lower ones by a median 0.2% (at most 2.1%). The former's intensities of over 10 km/mol changed by a median 3% (at most 25%).", "Wavenumbers are unscaled, and are for this one structure at rest, with its periodic images moving in phase. Overtones, Fermi resonances, line widths, temperature, other conformers and sites, and coupling to groups that are held are all left out."], "before_the_step": {"moving_atoms": "SnSi₂H₃", "modes_given": "9 of 18", "bands": [{"assignment": "Si–H stretch of SiH on two Si and Sn", "at": "Si16", "modes": 1, "harmonic_per_cm": {"r²SCAN+rVV10": 2159, "rev-vdW-DF2": 2083, "PBEsol": 2099}, "with_anharmonicity_per_cm": 2078, "harmonic_with_D_per_cm": 1553, "bond_Å": {"r²SCAN+rVV10": 1.492, "rev-vdW-DF2": 1.505, "PBEsol": 1.506}, "force_constant_eV_per_Å2": 16.2}, {"assignment": "Si–H stretch of SiH on three Si", "at": "Si11", "modes": 1, "harmonic_per_cm": {"r²SCAN+rVV10": 2154, "rev-vdW-DF2": 2080, "PBEsol": 2095}, "with_anharmonicity_per_cm": 2073, "harmonic_with_D_per_cm": 1550, "bond_Å": {"r²SCAN+rVV10": 1.493, "rev-vdW-DF2": 1.505, "PBEsol": 1.506}, "force_constant_eV_per_Å2": 16.1}, {"assignment": "Sn–H stretch of SnH on three Si", "at": "Sn15", "modes": 1, "harmonic_per_cm": {"r²SCAN+rVV10": 1866, "rev-vdW-DF2": 1784, "PBEsol": 1820}, "with_anharmonicity_per_cm": 1798, "harmonic_with_D_per_cm": 1325, "normal_intensity_km_per_mol": {"r²SCAN+rVV10": 45, "rev-vdW-DF2": 42, "PBEsol": 36}, "in_plane_intensity_km_per_mol": {"PBEsol": 63}, "bond_Å": {"r²SCAN+rVV10": 1.716, "rev-vdW-DF2": 1.731, "PBEsol": 1.721}, "force_constant_eV_per_Å2": 12.3}, {"assignment": "bend of SiH on two Si and Sn", "at": "Si16", "share_percent": 75, "mixed_with": "bend of SiH on three Si (22%)", "modes": 1, "harmonic_per_cm": {"r²SCAN+rVV10": 625, "rev-vdW-DF2": 598, "PBEsol": 591}, "harmonic_with_D_per_cm": 464, "normal_intensity_km_per_mol": {"r²SCAN+rVV10": 0.0, "rev-vdW-DF2": 0.0, "PBEsol": 0.0}}, {"assignment": "bend of SiH on three Si", "at": "Si11", "modes": 2, "harmonic_per_cm": {"r²SCAN+rVV10": 617, "rev-vdW-DF2": 590, "PBEsol": 581}, "range_per_cm": [613, 627], "harmonic_with_D_per_cm": 457, "normal_intensity_km_per_mol": {"r²SCAN+rVV10": 0.2, "rev-vdW-DF2": 0.2, "PBEsol": 0.1}}, {"assignment": "bend of SiH on two Si and Sn", "at": "Si16", "modes": 1, "harmonic_per_cm": {"r²SCAN+rVV10": 577, "rev-vdW-DF2": 551, "PBEsol": 547}, "harmonic_with_D_per_cm": 428, "normal_intensity_km_per_mol": {"r²SCAN+rVV10": 0.1, "rev-vdW-DF2": 0.1, "PBEsol": 0.1}}, {"assignment": "bend of SnH on three Si", "at": "Sn15", "modes": 2, "harmonic_per_cm": {"r²SCAN+rVV10": 455, "rev-vdW-DF2": 428, "PBEsol": 437}, "range_per_cm": [453, 459], "harmonic_with_D_per_cm": 325, "normal_intensity_km_per_mol": {"r²SCAN+rVV10": 0.6, "rev-vdW-DF2": 0.6, "PBEsol": 0.4}}], "agreement": "rev-vdW-DF2's wavenumbers lie a mean 4.4% below r²SCAN+rVV10's, and it agrees on the order of 5 of 5 pairs of bands 20 to 200 cm⁻¹ apart. PBEsol's wavenumbers lie a mean 4.1% below r²SCAN+rVV10's, and it agrees on the order of 5 of 5 pairs of bands 20 to 200 cm⁻¹ apart.", "positions_Å": "Si11 8.40 7.63 13.73; Sn15 8.38 11.53 13.98; Si16 11.00 11.53 13.79; H158 11.69 11.53 15.12; H159 7.87 7.64 15.12; H160 7.75 11.53 15.57"}, "after_the_step": {"moving_atoms": "SiH", "modes_given": "3 of 6", "bands": [{"assignment": "Si–H stretch of SiH on two Si and Sn", "at": "Si16", "modes": 1, "harmonic_per_cm": {"r²SCAN+rVV10": 2136, "rev-vdW-DF2": 2054, "PBEsol": 2073}, "with_anharmonicity_per_cm": 2054, "harmonic_with_D_per_cm": 1536, "bond_Å": {"r²SCAN+rVV10": 1.496, "rev-vdW-DF2": 1.51, "PBEsol": 1.51}, "force_constant_eV_per_Å2": 15.8}, {"assignment": "bend of SiH on two Si and Sn", "at": "Si16", "modes": 1, "harmonic_per_cm": {"r²SCAN+rVV10": 627, "rev-vdW-DF2": 600, "PBEsol": 591}, "harmonic_with_D_per_cm": 463, "normal_intensity_km_per_mol": {"r²SCAN+rVV10": 0.0, "rev-vdW-DF2": 0.0, "PBEsol": 0.0}}, {"assignment": "bend of SiH on two Si and Sn", "at": "Si16", "modes": 1, "harmonic_per_cm": {"r²SCAN+rVV10": 584, "rev-vdW-DF2": 555, "PBEsol": 553}, "harmonic_with_D_per_cm": 428, "normal_intensity_km_per_mol": {"r²SCAN+rVV10": 0.0, "rev-vdW-DF2": 0.1, "PBEsol": 0.0}}], "agreement": "rev-vdW-DF2's wavenumbers lie a mean 4.4% below r²SCAN+rVV10's, and it agrees on the order of 1 of 1 pair of bands 20 to 200 cm⁻¹ apart. PBEsol's wavenumbers lie a mean 4.7% below r²SCAN+rVV10's, and it agrees on the order of 1 of 1 pair of bands 20 to 200 cm⁻¹ apart.", "positions_Å": "Si16 10.93 11.56 13.83; H158 11.76 11.55 15.08"}, "difference_spectrum": {"about": "r²SCAN+rVV10's harmonic spectrum of the moving groups alone, after the step less before, for a field along the normal, with Gaussian lines 20 cm⁻¹ wide at half height. These are its largest peaks above 950 cm⁻¹ that come from the bands given, each as the km/mol of one line of the same height. A band that only shifts makes a loss beside a gain, though one of the two can be too low or too weak to be listed. Gases aren't included. Nor are any groups that were held, whose intensities can change by as much or more, as an adsorbate screens or turns them.", "peaks": [{"per_cm": 2157, "mostly": "Si–H stretch of SiH on two Si and Sn"}, {"per_cm": 2134, "mostly": "Si–H stretch of SiH on two Si and Sn"}, {"per_cm": 1866, "loss": 45, "mostly": "Sn–H stretch of SnH on three Si"}], "held_groups": "By PBEsol's forces in fields of ±0.1 V/Å, and with each bond as a local mode, the held bonds' stretches' summed normal intensity goes from 169 to 160 km/mol for 13 Si–H."}, "run_times": ["r²SCAN+rVV10 relaxation in VASP, after a rough warm-up in PBEsol, 2 runs (158 to 160 atoms): 1,081 to 1,528 s each on 32 vCPUs (AMD EPYC).", "r²SCAN+rVV10 force constants and dipole derivatives by finite differences in VASP, after a rough warm-up in PBEsol, 3 runs (158 to 160 atoms): 4,081 to 10,761 s each on 32 vCPUs (AMD EPYC).", "r²SCAN+rVV10 forces in two fields along the normal in VASP, after a rough warm-up in PBEsol, 2 runs (158 to 160 atoms): 790 to 1,311 s each on 32 vCPUs (AMD EPYC).", "rev-vdW-DF2 relaxation in VASP, after a rough warm-up in PBEsol, 2 runs (158 to 160 atoms): 1,148 to 2,080 s each on 16 vCPUs (AMD EPYC).", "rev-vdW-DF2 force constants and dipole derivatives by finite differences in VASP, after a rough warm-up in PBEsol, 2 runs (158 to 160 atoms): 5,351 to 8,879 s each on 16 vCPUs (AMD EPYC).", "rev-vdW-DF2 forces in two fields along the normal in VASP, after a rough warm-up in PBEsol, 2 runs (158 to 160 atoms): 1,156 to 1,205 s each on 16 vCPUs (AMD EPYC).", "PBEsol relaxation in VASP, after a rough warm-up in PBEsol, 2 runs (158 to 160 atoms): 529 to 596 s each on 16 vCPUs (AMD EPYC, Intel Xeon).", "PBEsol force constants and dipole derivatives by finite differences in VASP, after a rough warm-up in PBEsol, 2 runs (158 to 160 atoms): 2,049 to 4,515 s each on 16 vCPUs (AMD EPYC).", "PBEsol Born charges by perturbation theory in VASP, after a rough warm-up in PBEsol, 2 runs (158 to 160 atoms): 2,660 to 2,909 s each on 16 vCPUs (AMD EPYC).", "PBEsol forces in two fields along the normal in VASP, after a rough warm-up in PBEsol, 2 runs (158 to 160 atoms): 660 to 922 s each on 16 vCPUs (AMD EPYC)."]}